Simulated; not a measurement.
{"formula": "SrIr2As2", "space_group": "I4/mmm", "property": "Raman spectrum", "method": {"name": "harmonic modes at Γ, from force constants by perturbation theory in r²SCAN", "program": "The DFT code, with our own scripts for the modes and their symmetries", "known_error": "In our tests on 8 metals, half of 23 measured Raman lines were met within 2.1%, but three were 13 to 15% off."}, "notes": ["Only a few kinds of bond are examined in naming a mode's motion, so it may also stretch others.", "The lines' areas aren't calculated.", "The k-points can move a metal's low modes far: in our tests a denser mesh raised one by half in one metal, and made a large imaginary one real in another.", "Wavevectors q are in the reciprocal axes of the conventional cell.", "The values leave out spin–orbit coupling."], "caution": "Some of these results are doubtful; see the notes after them.", "values": {"lines_allowed_by_symmetry": 4, "strongest_line_cm-1": null, "strongest_line_percent_of_area": null, "strongest_line_efficiency_1e-9_per_cm_per_sr": null, "total_efficiency_1e-9_per_cm_per_sr": null, "lines": [{"frequency_cm-1": 103, "symmetry": "Eg", "kinetic_energy_and_motion": "As 54%, Ir 46%"}, {"frequency_cm-1": 106, "symmetry": "B1g", "kinetic_energy_and_motion": "Ir 100%"}, {"frequency_cm-1": 218, "symmetry": "Eg", "kinetic_energy_and_motion": "Ir 54%, As 46%; stretches Ir–As"}, {"frequency_cm-1": 266, "symmetry": "A1g", "kinetic_energy_and_motion": "As 100%; stretches Ir–As"}], "optical_modes_by_where_symmetry_allows_them": {"Raman": "A1g + B1g + 2Eg", "infrared": "2A2u + 2Eu"}}, "structure": {"cell": {"a": 4.056, "c": 12.282}, "sites": [["Sr", "2a", 0, 0, 0], ["Ir", "4d", 0, 0.5, 0.25], ["As", "4e", 0, 0, 0.3634]], "relaxed_in": "r²SCAN", "starting_structure": "a calculated one from the Materials Cloud three-dimensional crystals database, as copied in the data set Massive Atomic Diversity"}, "ground_state": {"method": "r²SCAN", "program": "dft", "energy_above_hull_meV_per_atom": 29, "magnetic_order": "none"}, "notes_on_the_results": {"notes": ["In r²SCAN the crystal has no gap, so any laser would be in resonance.", "Its harmonic spectrum, by frozen waves, has a mode of 15i cm⁻¹ at q = (1/4, 1/4, 0), so the crystal may distort at 0 K, and all of this is for the undistorted structure.", "The remaining notes are on the crystal's structure and ground state.", "The crystal lies 29 meV per atom above another structure of this formula, one built by analogy with a form of SrIr₂P₂, in space group P3_221."]}, "run_times": {"this_property": ["r²SCAN DFPT Γ-point phonons with their ground state (5 atoms, 864 k-points): 2.0 min on 16 vCPUs (AMD EPYC)."]}}